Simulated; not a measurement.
{"material": "amorphous SiO₂/largely crystalline HfO₂ with an oxide layer of Ag", "family": "dipole layers between amorphous silica and largely crystalline hafnia", "design": {"dopant": "Ag", "codopant": null, "share": 50}, "added_cations_1e14_per_cm2": {"Ag": 7.26}, "method": "Learned potentials made this structure. NEP89 quenched the two films, and PET-MAD relaxed them, and then, with every mass set to 25 u, melted the middle of the stack at 5000 K, held it at 3200 K for 4.5 ps, cooled it to 1400 K in 9 ps and then to 100 K, and relaxed it. r²SCAN at 500 eV (PAW, Γ point, dipole correction) then relaxed it for up to 12 steps, towards 0.12 eV/Å. Atoms tagged 0 stayed where the potentials put them, and those tagged 2 moved as one body. The undoped stacks' and crystalline oxides' values were calculated beforehand in the DFT code, with the same PAW files. A threshold shift is the vacuum step of a blank, which is the same stack with a layer of HfO₂, less this stack's.", "check_against_measurements": "This method missed its check: for six elements, differences between mean shifts were 0.32 V off, where 0.25 was allowed and predicting no change gives 0.44. That supports a large change's direction, and not its size. The other quantities are unchecked. No measured shift was compared for Ag.", "limits": "There is no silicon channel, gate metal or fixed charge, and the layer was put at the interface by hand. The potentials have no explicit long-range electrostatics. PET-MAD's energies favour large dipoles more than r²SCAN's do, so it probably exaggerates differences between layers. The slab's free faces can set its gap. The melt's height is fixed by an assumed volume for each oxide, which the added thickness mostly repeats.", "note": "This is one small glass. Its step scatters from glass to glass by 0.6 to 1.2 V, depending on the layer, so only the mean of many is a prediction. A state's shares are as the DFT code divides it among the atoms, and another division would give other shares.", "zero_of_the_shifts": "The blank only adds HfO₂ to HfO₂, which should shift nothing, yet its vacuum step lies 0.26 ± 0.05 V from that of the stack with no layer, for an unknown cause. So the zero of these shifts is unsure by about that much, and those from the blank were mostly more negative than the measured ones.", "threshold_shift_of_all_cells_V": {"mean": -0.943, "standard_error": 0.082, "cells": 121, "mean_from_the_stack_with_no_layer": -0.669}, "r2SCAN": {"vacuum_step_hafnia_less_silica_eV": 0.158, "slab_gap_eV": 1.73, "highest_filled_state_shares": {"Si": 0.01, "O": 0.65, "Hf": 0.03, "Ag": 0.31}, "lowest_empty_state_shares": {"Si": 0.02, "O": 0.32, "Hf": 0.02, "Ag": 0.63}, "threshold_shift_V": -2.071, "largest_force_left_eV_per_angstrom": 0.115, "dopants": {"Ag": {"effective_coordination_number": 2.34, "oxygen_bond_angstrom": 2.236, "share_of_its_oxygens_on_Si": 0.71, "share_of_its_oxygens_on_Hf": 0.35}}, "Si_O_Si_bridges": 44, "oxygens_on_one_Si": 8, "O_O_bonds": 0}, "structure_from_the_learned_potentials": {"cell_angstrom": [10.5, 10.5, 29.0], "elements": "Si Si O O O O Si Si O Si Si Si O O Si O O O O O Si Si Si O Si Si O O Si Si O Si O O O O O Si Si O O O O O O O O O O O Si O Si O O O Si O O O Si O O O O O O O O Si Si O O O O O O O O Hf Hf O Hf Hf O O Hf O O Hf Hf O O O Hf O O O O O O O Hf O O Hf Hf Hf Hf O O Hf Hf O O O Hf Hf O O O O O O Hf O O Hf Hf O O O O Hf O O Hf O O O Hf O Hf O O Ag Ag O O Ag Ag O Ag Ag Ag Ag", "tags": "010100010111011111010101011000001110111100011011101101011010000110011010122222112222222112211212121211111112222112212221112122121212211111221111111111111111", "positions_angstrom": [[0.085, 1.847, 6.515], [0.983, 8.015, 9.49], [5.733, 1.923, 9.178], [2.402, 4.079, 12.363], [9.48, 2.924, 5.884], [9.494, 8.159, 6.455], [8.336, 3.964, 6.511], [1.16, 8.367, 12.7], [6.788, 7.422, 6.226], [3.373, 2.874, 11.732], [6.824, 1.549, 10.334], [4.955, 1.446, 15.14], [6.843, 3.628, 5.936], [3.387, 6.345, 11.313], [4.468, 7.582, 11.497], [4.671, 3.258, 12.57], [5.665, 6.964, 12.364], [8.116, 9.3, 14.484], [8.656, 5.58, 6.407], [8.084, 6.911, 13.28], [0.212, 9.227, 6.806], [9.818, 4.593, 11.331], [4.4, 2.756, 8.783], [9.609, 3.833, 12.731], [8.275, 7.118, 6.887], [8.89, 6.982, 9.948], [10.213, 8.39, 13.327], [4.267, 8.167, 5.444], [3.259, 9.254, 6.194], [3.869, 7.798, 8.562], [1.657, 8.867, 6.083], [5.261, 3.991, 6.197], [6.234, 2.137, 14.236], [8.635, 5.554, 10.699], [1.851, 6.92, 13.136], [4.216, 2.88, 5.572], [1.134, 8.546, 11.035], [3.38, 10.363, 12.844], [6.65, 6.21, 13.469], [3.586, 3.152, 10.139], [1.594, 2.156, 5.966], [10.28, 0.24, 6.319], [2.362, 7.375, 8.99], [4.797, 7.893, 9.902], [1.95, 9.689, 13.258], [8.092, 7.309, 8.507], [8.33, 1.573, 9.61], [3.049, 1.278, 11.991], [6.967, 2.569, 11.599], [3.715, 9.208, 7.765], [6.223, 3.145, 12.936], [8.591, 8.237, 10.846], [5.203, 6.975, 6.123], [6.792, 4.617, 13.139], [8.313, 3.641, 8.092], [4.062, 9.071, 12.064], [8.941, 7.912, 14.249], [0.012, 2.103, 8.117], [10.393, 6.863, 9.321], [4.516, 6.73, 7.563], [3.172, 1.799, 6.243], [5.078, 5.465, 5.498], [3.427, 1.845, 7.854], [0.654, 5.546, 11.357], [10.064, 3.464, 10.188], [3.462, 0.288, 5.687], [4.916, 3.97, 7.81], [4.288, 0.329, 14.099], [6.487, 0.106, 10.901], [9.313, 2.744, 8.985], [2.093, 5.692, 12.054], [0.502, 9.185, 8.425], [0.497, 1.633, 17.585], [4.308, 4.334, 21.743], [1.831, 2.578, 23.501], [4.64, 6.083, 23.555], [9.89, 2.576, 23.556], [1.831, 6.081, 23.502], [8.182, 6.087, 19.922], [9.395, 6.074, 17.307], [3.197, 9.58, 22.028], [7.08, 9.582, 23.5], [5.785, 7.829, 23.13], [0.534, 4.326, 23.131], [4.308, 0.831, 21.744], [1.78, 7.831, 21.542], [0.533, 7.827, 23.129], [3.099, 0.842, 17.866], [0.709, 5.504, 16.122], [0.536, 0.826, 23.131], [8.448, 9.579, 22.028], [6.148, 6.292, 14.967], [5.702, 6.278, 19.113], [9.56, 0.828, 21.743], [4.242, 2.665, 17.846], [7.03, 7.827, 21.542], [8.199, 1.2, 17.848], [1.831, 9.579, 23.501], [0.357, 2.483, 19.934], [7.082, 6.082, 23.502], [9.338, 7.108, 15.548], [0.22, 7.174, 18.224], [6.772, 4.401, 19.216], [2.73, 4.103, 17.791], [5.724, 2.408, 19.213], [1.421, 8.175, 19.489], [1.63, 4.083, 19.536], [3.196, 6.083, 22.028], [5.783, 0.829, 23.13], [4.639, 9.58, 23.555], [7.078, 2.579, 23.5], [4.114, 9.565, 18.03], [5.584, 6.401, 16.872], [9.891, 6.077, 23.553], [1.78, 4.33, 21.545], [3.683, 6.141, 16.201], [8.447, 2.577, 22.029], [8.447, 6.078, 22.028], [4.637, 2.583, 23.556], [5.739, 9.684, 19.191], [2.99, 9.609, 19.882], [0.401, 9.821, 19.411], [9.558, 4.325, 21.744], [5.484, 4.312, 17.551], [3.197, 2.582, 22.028], [7.03, 0.829, 21.544], [3.874, 2.598, 15.566], [5.782, 4.331, 23.131], [9.504, 2.736, 18.386], [7.027, 4.331, 21.545], [8.159, 2.655, 19.939], [1.78, 0.832, 21.543], [9.558, 7.828, 21.741], [7.101, 7.774, 19.384], [8.147, 9.534, 19.932], [2.29, 6.061, 19.608], [7.048, 0.757, 19.411], [3.024, 2.563, 19.834], [4.309, 7.832, 21.741], [9.89, 9.577, 23.555], [1.555, 0.897, 19.301], [8.184, 4.318, 17.75], [2.122, 6.093, 17.362], [2.62, 8.12, 17.835], [5.177, 8.303, 16.974], [1.57, 2.423, 15.913], [9.377, 10.202, 10.421], [0.072, 4.555, 18.389], [5.364, 0.9, 16.598], [10.492, 4.603, 14.461], [8.939, 1.815, 13.604], [7.636, 7.144, 17.546], [3.289, 4.608, 14.696], [6.796, 9.07, 9.317], [8.187, 0.058, 16.138], [7.41, 10.006, 12.682]]}, "structure_after_r2SCAN": {"cell_angstrom": [10.5, 10.5, 29.0], "elements": "Si Si O O O O Si Si O Si Si Si O O Si O O O O O Si Si Si O Si Si O O Si Si O Si O O O O O Si Si O O O O O O O O O O O Si O Si O O O Si O O O Si O O O O O O O O Si Si O O O O O O O O Hf Hf O Hf Hf O O Hf O O Hf Hf O O O Hf O O O O O O O Hf O O Hf Hf Hf Hf O O Hf Hf O O O Hf Hf O O O O O O Hf O O Hf Hf O O O O Hf O O Hf O O O Hf O Hf O O Ag Ag O O Ag Ag O Ag Ag Ag Ag", "tags": "010100010111011111010101011000001110111100011011101101011010000110011010122222112222222112211212121211111112222112212221112122121212211111221111111111111111", "positions_angstrom": [[0.085, 1.847, 6.515], [0.987, 8.042, 9.478], [5.733, 1.923, 9.178], [2.472, 4.198, 12.364], [9.48, 2.924, 5.884], [9.494, 8.159, 6.455], [8.336, 3.964, 6.511], [1.158, 8.512, 12.665], [6.788, 7.422, 6.226], [3.375, 2.978, 11.685], [6.871, 1.616, 10.304], [5.08, 1.676, 14.973], [6.843, 3.628, 5.936], [3.366, 6.501, 11.382], [4.451, 7.734, 11.476], [4.746, 3.254, 12.436], [5.686, 7.168, 12.303], [8.027, 9.379, 14.501], [8.656, 5.58, 6.407], [8.145, 7.109, 13.025], [0.212, 9.227, 6.806], [9.798, 4.663, 11.318], [4.4, 2.756, 8.783], [9.539, 4.005, 12.754], [8.275, 7.118, 6.887], [8.937, 7.053, 9.907], [10.184, 8.714, 13.225], [4.267, 8.167, 5.444], [3.259, 9.254, 6.194], [3.869, 7.798, 8.562], [1.657, 8.867, 6.083], [5.261, 3.991, 6.197], [6.392, 2.317, 14.086], [8.646, 5.648, 10.679], [1.718, 7.027, 13.122], [4.216, 2.88, 5.572], [1.164, 8.622, 11.004], [3.385, 10.523, 12.777], [6.733, 6.39, 13.3], [3.565, 3.238, 10.087], [1.594, 2.156, 5.966], [10.28, 0.24, 6.319], [2.362, 7.375, 8.99], [4.798, 7.954, 9.881], [1.996, 9.799, 13.232], [8.092, 7.309, 8.507], [8.355, 1.53, 9.573], [2.965, 1.403, 11.928], [7.078, 2.754, 11.446], [3.715, 9.208, 7.765], [6.31, 3.296, 12.766], [8.72, 8.397, 10.69], [5.203, 6.975, 6.123], [6.757, 4.81, 12.94], [8.313, 3.641, 8.092], [4.063, 9.241, 11.98], [8.915, 8.092, 14.08], [0.012, 2.103, 8.117], [10.43, 6.861, 9.293], [4.516, 6.73, 7.563], [3.172, 1.799, 6.243], [5.078, 5.465, 5.498], [3.427, 1.845, 7.854], [0.68, 5.557, 11.316], [10.007, 3.483, 10.214], [3.462, 0.288, 5.687], [4.916, 3.97, 7.81], [4.35, 0.565, 13.955], [6.447, 0.25, 10.988], [9.313, 2.744, 8.985], [2.073, 5.792, 12.07], [0.502, 9.185, 8.425], [0.592, 2.109, 17.236], [4.45, 4.858, 21.406], [1.973, 3.103, 23.164], [4.782, 6.608, 23.217], [10.032, 3.101, 23.218], [1.973, 6.606, 23.164], [8.382, 6.616, 19.532], [9.452, 6.546, 17.194], [3.339, 10.105, 21.69], [7.222, 10.107, 23.162], [5.927, 8.354, 22.792], [0.675, 4.85, 22.793], [4.449, 1.356, 21.407], [1.922, 8.356, 21.205], [0.674, 8.352, 22.792], [3.214, 1.365, 17.546], [0.847, 5.874, 15.903], [0.678, 1.351, 22.793], [8.59, 10.104, 21.69], [6.374, 6.489, 14.825], [5.862, 6.787, 18.827], [9.702, 1.353, 21.406], [4.281, 3.195, 17.639], [7.172, 8.352, 21.205], [8.286, 1.688, 17.487], [1.973, 10.103, 23.164], [0.489, 2.958, 19.585], [7.224, 6.607, 23.165], [9.361, 7.173, 15.273], [0.398, 7.698, 17.852], [6.882, 4.865, 18.936], [2.784, 4.601, 17.458], [5.832, 2.875, 18.912], [1.592, 8.693, 19.143], [1.718, 4.61, 19.222], [3.338, 6.608, 21.691], [5.924, 1.354, 22.793], [4.781, 10.104, 23.217], [7.22, 3.103, 23.162], [4.288, 10.088, 17.652], [5.708, 6.885, 16.645], [10.032, 6.602, 23.215], [1.922, 4.855, 21.207], [3.825, 6.665, 15.867], [8.589, 3.101, 21.692], [8.589, 6.602, 21.69], [4.779, 3.108, 23.219], [5.874, 10.15, 18.885], [3.128, 10.134, 19.54], [0.534, 10.314, 19.069], [9.7, 4.85, 21.407], [5.524, 4.817, 17.342], [3.339, 3.107, 21.69], [7.172, 1.354, 21.206], [4.09, 2.896, 15.4], [5.924, 4.856, 22.794], [9.624, 3.212, 18.061], [7.169, 4.856, 21.208], [8.275, 3.142, 19.597], [1.922, 1.357, 21.206], [9.7, 8.353, 21.403], [7.22, 8.335, 19.082], [8.291, 10.071, 19.586], [2.421, 6.578, 19.24], [7.153, 1.25, 19.095], [3.148, 3.109, 19.505], [4.45, 8.356, 21.404], [10.032, 10.102, 23.217], [1.686, 1.373, 18.978], [8.239, 4.776, 17.436], [2.247, 6.632, 17.02], [2.765, 8.665, 17.47], [5.311, 8.768, 16.633], [1.565, 3.102, 15.588], [9.436, 10.406, 11.195], [0.096, 5.058, 18.196], [5.518, 1.009, 16.356], [10.427, 4.986, 14.355], [9.194, 2.36, 14.416], [7.768, 7.74, 17.249], [3.702, 4.942, 14.58], [6.844, 9.121, 9.518], [8.239, 0.295, 15.992], [7.186, 10.232, 12.844]]}, "run_times": ["melt and quench of 2 cells with the learned potential PET-MAD, 64 runs (156 atoms): 2,082 to 5,046 s each on 4 vCPUs (AMD EPYC, Intel Xeon).", "r²SCAN relaxation, 124 runs (156 atoms): 103 to 966 s each on 16 vCPUs (AMD EPYC, Intel Xeon).", "HSE06 single point, 4 runs (156 atoms): 426 to 676 s each on 16 vCPUs (AMD EPYC, Intel Xeon)."]}